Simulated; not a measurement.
{"formula": "La4Se7S", "space_group": "P1", "property": "Seebeck coefficient against doping and temperature", "of": {"carriers": "holes"}, "method": {"name": "Boltzmann equation at a constant relaxation time, on r²SCAN's bands with spin–orbit coupling and without rVV10", "program": "The DFT code and BoltzTraP2 26.3.1", "known_error": "In our tests on 18 doped crystals with gaps under 1 eV in r²SCAN, it missed 76 measured coefficients by 24 μV/K in the median, and nine in ten by under 100. Our checks add no k-points between the lines that a note describes, so a value can occasionally be off by several times what they show, above all where many bands cross near an edge, as in a supercell."}, "notes": ["Each mass is that of one parabolic band with as many holes and the same conductivity or Seebeck coefficient. Those are of the holes alone, and count the undoped crystal's own among them.", "While one sign of carrier conducts, the coefficient depends on how the relaxation time changes with energy, and not on its length. The second set of values has scattering in proportion to the density of states, which in doped crystals missed measurements by more, nearly always falling short, and sometimes had the wrong sign.", "The highest power factor is sought among the dopings of 10¹⁷ to 10²¹ per cm³ that give the coefficient the carriers' own sign, and leave the Fermi level within 0.5 eV of the gap.", "Doping only moves the Fermi level in the static crystal's bands, which is crude at 10²¹ per cm³. Phonon drag and polarons are left out, and whether the crystal can be so doped or so heated isn't calculated."], "caution": "Some of these results are doubtful; see the notes after them.", "structure": {"cell": {"a": 4.236, "b": 8.482, "c": 8.53, "alpha": 89.85, "beta": 89.99, "gamma": 89.98}, "sites": [["La", "1a", 0, 0, 0], ["La", "1a", 0.0504, 0.5001, 0.9901], ["La", "1a", 0.4929, 0.2509, 0.5527], ["La", "1a", 0.5628, 0.7401, 0.5527], ["Se", "1a", 0.0188, 0.9987, 0.6403], ["Se", "1a", 0.1042, 0.7542, 0.2766], ["Se", "1a", 0.459, 0.9887, 0.2742], ["Se", "1a", 0.5191, 0.2483, 0.9088], ["Se", "1a", 0.5349, 0.7473, 0.9086], ["Se", "1a", 0.5988, 0.49, 0.2709], ["Se", "1a", 0.9531, 0.2584, 0.277], ["S", "1a", 0.0377, 0.499, 0.6393]], "relaxed_in": "r²SCAN+rVV10", "starting_structure": "a calculated one from the Materials Project"}, "values": {"net_doping_per_cm3": [1e+18, 1e+19, 1e+20, 1e+21], "seebeck_coefficient_microvolt_per_K": {"300 K": [539, 342, 157, 24], "600 K": [301, 398, 219, 48], "900 K": [178, 279, 250, 70]}, "seebeck_coefficient_with_scattering_by_density_of_states_microvolt_per_K": {"300 K": [496, 303, 135, 18], "600 K": [-76, 321, 203, 37], "900 K": [-85, 37, 223, 52]}, "seebeck_coefficient_by_axis_microvolt_per_K": {"best conducting": {"300 K": [523, 326, 146, 23], "600 K": [385, 396, 213, 46], "900 K": [264, 326, 247, 66]}, "second": {"300 K": [596, 397, 186, 27], "600 K": [270, 415, 233, 53], "900 K": [154, 269, 260, 76]}, "third": {"300 K": [null, null, null, null], "600 K": [null, null, null, null], "900 K": [-323, null, null, null]}}, "conductivity_over_relaxation_time_1e18_per_ohm_m_s": {"300 K": [0.12, 1.2, 11, 95], "600 K": [0.32, 1.1, 11, 93], "900 K": [1.5, 1.9, 10, 89]}, "conductivity_over_relaxation_time_by_axis_1e18_per_ohm_m_s": {"best conducting": {"300 K": [0.27, 2.6, 24, 180], "600 K": [0.59, 2.3, 22, 180], "900 K": [2.6, 3.6, 21, 170]}, "second": {"300 K": [0.078, 0.8, 9.6, 100], "600 K": [0.31, 1.0, 10, 99], "900 K": [1.6, 1.9, 10, 96]}, "third": {"300 K": [null, null, null, null], "600 K": [0.056, null, null, null], "900 K": [0.36, 0.24, null, null]}}, "undoped_seebeck_coefficient_microvolt_per_K": {"300 K": 291, "600 K": 198, "900 K": 162}, "undoped_seebeck_coefficient_with_scattering_by_density_of_states_microvolt_per_K": {"300 K": -355, "600 K": -167, "900 K": -96}, "undoped_seebeck_coefficient_by_axis_microvolt_per_K": {"best conducting": {"300 K": 504, "600 K": 316, "900 K": 252}, "second": {"300 K": 113, "600 K": 153, "900 K": 137}, "third": {"300 K": null, "600 K": -406, "900 K": -320}}, "undoped_conductivity_over_relaxation_time_1e18_per_ohm_m_s": {"300 K": 0.0035, "600 K": 0.28, "900 K": 1.5}, "undoped_conductivity_over_relaxation_time_by_axis_1e18_per_ohm_m_s": {"best conducting": {"300 K": 0.0065, "600 K": 0.49, "900 K": 2.5}, "second": {"300 K": 0.0029, "600 K": 0.28, "900 K": 1.5}, "third": {"300 K": 0.00092, "600 K": 0.074, "900 K": 0.38}}, "undoped_carriers_of_each_sign_per_cm3": {"300 K": 1.9e+16, "600 K": 1.6e+18, "900 K": 8.8e+18}, "fermi_level_below_the_valence_band_top_eV": {"300 K": [-0.1, -0.04, 0.04, 0.29], "600 K": [-0.21, -0.13, 0.01, 0.29], "900 K": [-0.24, -0.2, -0.04, 0.28]}, "conductivity_mass_in_electron_masses": {"300 K": [0.24, 0.24, 0.25, 0.3], "600 K": [0.26, 0.26, 0.26, 0.3], "900 K": [0.27, 0.27, 0.27, 0.31]}, "seebeck_mass_in_electron_masses": {"300 K": [1.4, 1.4, 1.4, 0.81], "600 K": [1.3, 1.3, 1.2, 0.81], "900 K": [1.1, 1.1, 1.1, 0.8]}, "highest_power_factor_over_relaxation_time_1e10_W_per_m_K2_s": {"300 K": 28, "600 K": 56, "900 K": 79}, "doping_at_that_power_factor_per_cm3": {"300 K": 1e+20, "600 K": 2e+20, "900 K": 3e+20}, "seebeck_coefficient_at_that_power_factor_microvolt_per_K": {"300 K": 152, "600 K": 168, "900 K": 170}, "gap_of_these_bands_eV": 0.35}, "ground_state": {"method": "r²SCAN+rVV10", "program": "dft", "energy_above_hull_meV_per_atom": 4, "magnetic_order": "none"}, "notes_on_the_results": {"notes": ["The undoped crystal's own electrons and holes change the coefficient by 10 μV/K or more up to 10¹⁹ per cm³ at 600 K and up to 10¹⁹ at 900 K, and the second set's often at heavier doping and lower temperature too. Those values hang on the gap, and on giving electrons and holes the same relaxation time. r²SCAN usually makes a gap too narrow.", "The bands have a gap of 0.35 eV, against a gap of 0.36 eV without spin–orbit coupling. r²SCAN puts empty f bands too low and filled ones too high, so these results would be unreliable if the narrow f bands of La lay near a band edge, which this calculation doesn't tell.", "Within 0.3 eV of their top, the valence bands have maxima at the zone-boundary point k = (0.5, 0.5, 0.5) (one valley) and at the zone-boundary point k = (0.5, 0.5, 0.5) (one valley, 0.03 eV lower). Here k is in the reciprocal axes of the conventional cell. Valleys with a barrier of under 15 meV between them count as one. Where two bands cross, the interpolation can make the crossing look like a valley.", "The sums count the calculated bands' states within 1.2 eV of the band edges, with BoltzTraP2's limit on the Fermi function's argument (fd._FD_XMAX) set to 60. For the second set, our script finds the mean squared velocity at each energy in bins of 0.005 meV, on up to eight randomly shifted k-meshes.", "BoltzTraP2 interpolated the bands from 1,234 k-points that symmetry leaves distinct, and misses further points near the edges by about 3 meV. The crystal's lattice planes lie up to 8.5 Å apart, so each k-point near a band edge was put on a line of 12 across the zone, at right angles to those planes. As a check, the sums were repeated with lines of half as many, and with a Fourier series that is smoother from one line to the next, each time with other random shifts. That changes the given tables of Seebeck coefficients and conductivities by 5% or less, with a coefficient's size taken as at least 86 μV/K and at most 500. Any that it changes by over 5%, or doesn't give, is null, as is an axis's coefficient wherever its conductivity is. So is any mass or power factor that rests on one, or itself changes by over 10%, or whose best doping isn't settled.", "The undoped values hang on the gap, and the coefficient above all on the assumption that electrons and holes have the same relaxation time. At 300, 600 and 900 K the two sets disagree even in its sign, so the bands alone don't settle it. At 300 K they hold only for a perfect crystal, since a real one's defects can outnumber so few carriers.", "The values without an axis are for grains of all orientations side by side. In so low a symmetry the axes are the conductivity's principal ones, which are found anew at each doping and temperature. It can conduct under 5% as well along the third as it does at best, so the coefficient there is of little use, and a few carriers of the other sign can set it.", "The remaining notes are on the crystal's structure and ground state.", "In r²SCAN+rVV10, a gap as narrow as this crystal's is often half the real one, or less."]}, "run_times": {"this_property": ["r²SCAN single point (12 atoms, 32 k-points): 3 s on one H100 GPU.", "r²SCAN single point (12 atoms, 126 k-points): 38 s on 4 vCPUs (Intel Xeon Gold 6455B).", "r²SCAN single point with band energies, 2 runs (12 atoms, 72 k-points): 3 s (bands at 8 k-points) and 4 s (bands at 249 k-points) on one H100 GPU.", "r²SCAN single point with band energies, 2 runs (12 atoms, 72 k-points): 70 s (bands at 15 k-points) and 71 s (bands at 32 k-points) on 4 vCPUs (Intel Xeon).", "r²SCAN+SOC single point with band energies, 6 runs (12 atoms, 63 k-points): from 40 s (bands at 14 k-points) to 2.5 min (bands at 152 k-points) on 16 vCPUs (AMD EPYC), summing to 10 min.", "r²SCAN+SOC single point with band energies, 3 runs (12 atoms, 63 k-points): from 4.3 min (bands at 212 k-points) to 6.4 min (bands at 211 k-points) on 16 vCPUs (Intel Xeon), summing to 15 min.", "BoltzTraP2, band interpolation and Boltzmann transport, 3 runs (12 atoms, 12 bands): from 46 s to 96 s (both of those: 1,234 irreducible k-points) on 4 vCPUs (Intel Xeon), summing to 3.5 min.", "BoltzTraP2, band interpolation and search for valleys (12 atoms, 12 bands, 606 irreducible k-points): 25 s on 4 vCPUs (AMD EPYC).", "Together these used 7.3 vCPU-hours and 10 s of an H100."]}}